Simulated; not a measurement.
{"step": "C2H6* → C2H5* + H*", "face": "RhAl(110)", "about": "Part of a network of reactions for the thermal atomic layer deposition of RhAl on itself. The slab was cut from the crystal at rev-vdW-DF2's lattice (a = 2.990 Å), and is 6.4 Å thick, with its lowest 50% of atoms held and Al and Rh outermost. In rev-vdW-DF2 it had the lowest surface energy of 8 endings of 5 low-index faces that aren't polar, each in its smallest cell, at chemical potentials midway between those of the film's equilibria with its two neighbouring solids. In rev-vdW-DF2's tests of this slab with Cl, CO and an adatom, a finer k-mesh than the energies' moved an energy of adsorption by up to 0.04 eV (2.3%), a wider cell (where the site was the same) by 0.009 eV (0.5%), and more held layers by 0.06 eV (3.7%), where the percentages are of those energies' mean size.", "method": "Plane-wave PAW DFT in our DFT code. rev-vdW-DF2 made the structures and vibrations, from starts that learned potentials proposed, and r²SCAN+rVV10, optB88-vdW and RPBE are single points on those structures. optB88-vdW is close kin to rev-vdW-DF2, so their agreement shows little, and RPBE has no dispersion, so it binds large fragments too weakly. A star marks what is adsorbed. Each fragment is alone in its cell on a clean face, where a film that grows is crowded and rough. Energies are electronic, with no zero-point energy unless they say so. The slab is Al32Rh32, with its lowest 32 atoms held, in a cell of 1.01 nm² by 25 Å, with a dipole correction. Its k-mesh is 2×2 shifted for structures and 3×3 for energies, which are extrapolated from a Gaussian smearing of 0.2 eV. Each energy had a search for lower electronic states. rev-vdW-DF2's also tested for a magnet, and the other methods have spin only where it found one. Wavenumbers are with the slab held still, so by the reduced mass the stretch of a bond to one of its atoms is too low, by up to about half where that atom is much the lighter. Reactants and products are each at their lowest found, and apart, from runs that aren't among those timed here. Free molecules and solids were relaxed in rev-vdW-DF2 too, in cells and meshes of their own, and each method has one cutoff for them and the slab. Atoms count as bonded within 1.22 times the sum of their covalent radii plus 0.1 Å, and hollows of different stacking aren't told apart.", "search": "The learned potential PET-MAD began 18 scans and 40 guesses with the bonds half made, and refined the lowest, which it also tried at 24 other places. Another learned potential climbed from 32 copies of the lowest tops. DFT tried 4 of the lowest paths, and a lower one may exist. Moves between sites and conformers are taken to be faster than the step. One calculator jumped between all these structures, which is the likely cause of any warning on its trajectory's energy.", "known_errors": ["Against 15 barriers of small molecules on Ru, Rh, Ir and NiAl, derived from measurements (three are those of functionals that match molecular beams, one of them RPBE), the mean absolute error was 0.41 eV (46% of the mean size) in rev-vdW-DF2, 0.50 (55%) in r²SCAN+rVV10, 0.35 (39%) in optB88-vdW and 0.16 (18%) in RPBE. On average rev-vdW-DF2 put the 7 from the gas 0.56 eV (77%) too low, the 5 splittings on the surface 0.29 eV (31%) too low and the 3 recombinations 0.28 eV (22%) too high. In rev-vdW-DF2, 29 differences between them of over 0.2 eV (0.87 on average) were 58% off, and 86% had the right sign. So rev-vdW-DF2 missed our pass mark (0.2 eV and 25%, with differences under 50% off and 85% right in sign). RPBE met it. Trends between faces are barely tested. No measured case had a halogen, a precursor or a large ligand, or was on Mo or a silicide.", "A random 162 steps were searched again on PET-MAD alone, about three times as hard and from another seed. In rev-vdW-DF2 its top was over 0.1 eV lower (about 14% of a typical barrier) in 24, and that much higher in 11. Only 10 of the lower ones were converged saddles that lead to the products, and those were at most 0.5 eV lower.", "As a test of the program alone, VASP made r²SCAN+rVV10 single points on the same structures for 1099 steps of smaller fragments without spin. Its barriers differed from our DFT code's by a mean 0.004 eV (0.6% of their mean size), and by at most 0.03."], "outcome": "The top is a saddle that was converged on DFT's forces, with a negative curvature along its mode. DFT relaxations from its two sides gave the structures before and after it. Those could stop at 0.05 eV/Å, so either may be a shelf and no true minimum.", "top_above_the_reactants_eV": {"rev-vdW-DF2": 0.79, "r²SCAN+rVV10": 0.78, "optB88-vdW": 0.91, "RPBE": 1.03, "range": "0.25 eV, 28% of their mean size (0.13 eV without RPBE)"}, "top_above_the_free_molecule_eV": {"rev-vdW-DF2": 0.55, "r²SCAN+rVV10": 0.48, "optB88-vdW": 0.62, "RPBE": 1.19, "range": "0.71 eV, 100% of their mean size (0.14 eV without RPBE)", "signs": "agree"}, "reaction_energy_eV": {"rev-vdW-DF2": 0.31, "r²SCAN+rVV10": 0.29, "optB88-vdW": 0.4, "RPBE": 0.58, "range": "0.29 eV, 73% of their mean size (0.11 eV without RPBE)", "signs": "agree"}, "rates": {"about": "By transition-state theory, at kT/h over the highest in free energy of the top and the two sides, with no tunnelling, diffusion or count of equivalent paths. Where two fragments meet, a constant is per site, and is to be multiplied by both coverages. The adsorbate's atoms vibrate harmonically on a rigid slab, with imaginary modes and those under 50 cm⁻¹ raised to that, which understates the entropy of what is loosely bound.", "°C": [200, 300, 400], "forward": {"rev-vdW-DF2_zero_point_change_to_the_top_eV": -0.14, "rev-vdW-DF2_prefactor_over_the_top_at_300_°C_per_s": "5.3e+11", "log10_rate_constant_per_s": {"rev-vdW-DF2": [4.7, 5.9, 6.8], "r²SCAN+rVV10": [4.8, 6.0, 6.9], "optB88-vdW": [3.5, 5.0, 6.0], "RPBE": [2.2, 3.9, 5.1], "range": [2.6, 2.1, 1.8], "range_without_RPBE": [1.3, 1.0, 0.9]}}, "backward": {"rev-vdW-DF2_zero_point_change_to_the_top_eV": 0.0, "rev-vdW-DF2_prefactor_over_the_top_at_300_°C_per_s": "7.8e+12", "log10_rate_constant_per_s": {"rev-vdW-DF2": [7.7, 8.6, 9.3], "r²SCAN+rVV10": [7.6, 8.6, 9.2], "optB88-vdW": [7.5, 8.4, 9.1], "RPBE": [8.1, 9.0, 9.6], "range": [0.6, 0.6, 0.5], "range_without_RPBE": [0.2, 0.2, 0.2]}}, "from_the_gas": {"about": "Of an ideal gas that is trapped at every collision, and then either leaves or takes this step, on 15 sites a nm².", "collisions_per_site_and_s_at_10_Pa": [15000.0, 13000.0, 12000.0], "log10_chance_per_collision": {"rev-vdW-DF2": [-7.1, -6.2, -5.5], "r²SCAN+rVV10": [-6.4, -5.6, -5.0], "optB88-vdW": [-7.9, -6.8, -6.0], "RPBE": [-14.0, -11.9, -10.3], "range": [7.6, 6.3, 5.3], "range_without_RPBE": [1.5, 1.2, 1.0]}}}, "in_rev-vdW-DF2": {"apart": {"C2H6*": "no bond to the slab", "C2H5*": "C to 1 Rh", "H*": "H to 1 Al and 2 Rh"}, "along_the_path": {"before": {"eV_against_the_top_on_the_structures_mesh": -0.81, "parting_C1–H2_Å": 1.12, "bonded": "no bond to the slab"}, "top": {"eV_against_the_top_on_the_structures_mesh": 0.0, "parting_C1–H2_Å": 1.64, "bonded": "C to 1 Rh; H to 1 Rh"}, "after": {"eV_against_the_top_on_the_structures_mesh": -0.37, "parting_C1–H2_Å": 2.53, "bonded": "C to 1 Rh; H to 1 Al and 2 Rh"}}, "at_the_top": {"bonds_to_the_slab_Å": {"C1–Rh(s)": [2.33], "H2–Rh(s)": [1.67]}, "own_bonds_Å": {"C1–H3": 1.1, "C1–H4": 1.1, "C1–C5": 1.52, "C5–H6": 1.1, "C5–H7": 1.1, "C5–H8": 1.1}, "bader_charge_e": -0.12, "bader_charges_e": {"C1": -0.13, "H2": -0.04, "H3": 0.01, "H4": 0.03, "C5": 0.03, "H6": -0.01, "H7": 0.01, "H8": -0.01}, "work_function_eV": {"clean": 5.05, "with_it": 4.63}, "d_band_centre_of_the_bonded_atoms_when_clean_eV": -1.61, "largest_move_of_a_slab_atom_Å": 0.19, "wavenumbers_cm-1": "933i 52 72 108 190 230 325 445 672 900 947 1015 1127 1209 1357 1413 1429 1439 1646 2913 2966 2979 2986 3029", "structure_Å": "C1 0.00 0.00 2.32; H2 0.64 0.93 1.14; H3 -0.46 0.92 2.71; H4 -0.75 -0.80 2.38; C5 1.27 -0.36 3.08; H6 2.05 0.40 2.97; H7 1.04 -0.47 4.15; H8 1.69 -1.32 2.74; Rh(s) 0.00 -0.11 0.00"}}, "notes": ["In RPBE the reactant lies above the free molecule at this structure, so that method's rates here mean little.", "No barrier was sought between the gas and its adsorbed state."], "run_times": ["a search for a fragment's poses with the learned potential PET-MAD (72 atoms): 132 s on 16 vCPUs (Intel Xeon).", "a search for a step's saddles with the learned potential PET-MAD (72 atoms): 455 s on 16 vCPUs (Intel Xeon).", "rev-vdW-DF2 search for a saddle and its ends in our DFT code, with the learned potential PET-MAD choosing the steps, 2 runs (72 atoms): 275 to 492 s each on 16 vCPUs (AMD EPYC).", "rev-vdW-DF2 relaxation of a slab in our DFT code (64 atoms): 21 s on 16 vCPUs (AMD EPYC).", "rev-vdW-DF2 single point on a slab in our DFT code, with a search for lower electronic states, 3 runs (64 to 72 atoms): 12 to 229 s each on 16 vCPUs (AMD EPYC, Intel Xeon).", "r²SCAN+rVV10 single point on a slab in our DFT code, with a search for lower electronic states, 2 runs (64 to 72 atoms): 72 to 84 s each on 16 vCPUs (AMD EPYC).", "optB88-vdW single point on a slab in our DFT code, with a search for lower electronic states, 2 runs (64 to 72 atoms): 21 to 32 s each on 16 vCPUs (AMD EPYC).", "RPBE single point on a slab in our DFT code, with a search for lower electronic states, 2 runs (64 to 72 atoms): 18 to 53 s each on 16 vCPUs (AMD EPYC, Intel Xeon).", "searches for saddles and their ends with a learned potential, and not DFT (72 atoms): 19 s on one shared H100.", "rev-vdW-DF2 force constants of an adsorbate by finite differences in our DFT code, 2 runs (72 atoms): 188 to 723 s each on 16 vCPUs (AMD EPYC, Intel Xeon)."]}